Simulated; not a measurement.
{"material": "amorphous H₄₀Si₃₇B₁₈C₅ at 2.195 g/cm³", "nominal_atomic_percent": {"B": 18.0, "C": 5.0, "H": 40.0, "Si": 37.0}, "how_its_cells_were_made": "Learned potentials (NEPs) cooled 6 melts of about 139 atoms (starting temperature 2100 to 2400 K) at 4.7 to 20 K/ps, at the stated density. Of several coolings of each, the amorphous one of lowest energy was annealed by the learned potential PET-MAD. The amorphous ones were 6 from NEP89. VASP, in r²SCAN+rVV10 without spin, then relaxed each glass's atoms at 0 K. Springs hindered gas molecules from forming while it was hot. The density is an input. So fast a quench leaves far more dangling bonds than a real film has, and the composition may really crystallise or unmix.", "caution": "Some of these results are doubtful; see the notes after them.", "remarks": ["Some of these results are doubtful; see the notes after them."], "cell": "Number 3 of 6. One cell's values scatter about the glass's.", "atoms_in_the_cell": {"B": 25, "C": 7, "H": 57, "Si": 52}, "structure": {"method": "A learned potential's quench, last relaxed in r²SCAN+rVV10 by our DFT code.", "cubic_cell_side_angstrom": 11.23, "positions_angstrom": {"B": [[0.56, 5.79, 10.28], [0.04, 1.98, 4.83], [3.91, 6.37, 0.59], [0.89, 5.35, 0.75], [8.01, 1.82, 9.83], [10.23, 11.19, 8.17], [10.7, 0.93, 9.56], [8.57, 2.23, 8.22], [3.53, 7.72, 10.79], [9.32, 1.01, 10.66], [2.31, 3.18, 4.6], [8.59, 10.66, 8.44], [2.64, 5.09, 1.01], [2.02, 5.47, 9.29], [9.66, 2.35, 9.6], [8.02, 0.07, 9.94], [1.69, 4.52, 10.73], [1.07, 10.68, 1.0], [9.69, 10.75, 9.8], [8.93, 0.78, 7.39], [7.55, 0.84, 8.45], [0.92, 8.65, 8.48], [10.33, 5.86, 9.3], [4.9, 3.29, 10.83], [10.23, 1.7, 8.06]], "C": [[2.21, 2.45, 8.37], [4.65, 1.78, 10.53], [1.57, 1.95, 5.25], [2.17, 0.57, 5.02], [2.25, 10.15, 1.92], [2.39, 0.98, 8.12], [3.54, 1.13, 0.06]], "H": [[1.61, 4.12, 4.29], [8.79, 0.82, 6.21], [11.03, 10.61, 7.51], [8.12, 9.62, 8.14], [7.23, 0.3, 0.84], [1.83, 6.09, 3.14], [1.85, 4.98, 8.22], [11.02, 2.21, 7.37], [2.44, 3.05, 7.49], [0.93, 9.76, 8.93], [3.06, 3.02, 3.67], [1.49, 2.11, 6.32], [2.88, 10.97, 2.25], [4.18, 1.85, 5.61], [7.25, 2.48, 10.44], [1.21, 2.7, 8.68], [1.79, 1.9, 2.32], [5.46, 2.25, 8.08], [3.29, 0.78, 7.55], [2.97, 4.21, 1.76], [0.59, 0.97, 9.91], [6.42, 1.85, 6.04], [2.01, 0.22, 4.0], [0.62, 2.36, 0.24], [10.1, 9.79, 10.36], [10.62, 1.6, 1.86], [2.58, 1.54, 10.96], [2.89, 9.48, 1.37], [10.6, 2.96, 5.15], [2.46, 0.45, 9.07], [10.54, 1.28, 5.58], [3.07, 9.77, 8.66], [4.63, 3.58, 0.82], [1.55, 0.53, 7.59], [9.42, 1.12, 0.61], [0.16, 9.86, 0.68], [3.51, 0.05, 11.14], [4.45, 1.69, 9.46], [4.1, 4.17, 8.31], [3.64, 1.31, 1.13], [7.17, 10.7, 10.5], [5.58, 1.22, 10.67], [1.93, 9.64, 2.83], [2.88, 2.78, 9.15], [1.28, 10.76, 11.05], [3.38, 8.9, 10.99], [3.2, 5.73, 4.31], [8.2, 3.12, 7.54], [1.48, 3.38, 10.6], [10.91, 3.9, 7.3], [6.44, 0.75, 8.07], [5.93, 3.77, 10.44], [1.73, 11.07, 5.69], [10.09, 3.36, 10.12], [3.25, 0.52, 5.21], [3.93, 1.2, 3.12], [4.87, 0.03, 9.32]], "Si": [[7.85, 3.94, 4.26], [6.31, 8.85, 0.74], [3.91, 6.61, 9.05], [8.5, 9.39, 1.37], [1.49, 8.45, 6.61], [8.78, 5.49, 2.61], [6.49, 6.61, 5.6], [2.79, 5.12, 5.61], [8.19, 11.05, 4.55], [8.92, 7.32, 10.01], [9.0, 7.39, 4.12], [10.36, 7.82, 8.35], [10.52, 2.57, 3.09], [3.62, 8.48, 5.75], [4.51, 10.05, 8.61], [1.76, 7.49, 9.73], [4.37, 6.48, 6.72], [0.35, 6.25, 3.75], [5.88, 6.58, 1.19], [9.52, 7.41, 1.02], [8.72, 4.8, 9.85], [3.86, 7.86, 3.51], [10.49, 10.34, 2.09], [6.15, 3.39, 1.42], [0.55, 7.38, 0.55], [5.3, 9.46, 2.73], [3.71, 4.81, 10.48], [7.07, 4.93, 8.2], [10.38, 5.29, 7.3], [10.9, 4.69, 2.19], [4.38, 3.3, 5.43], [8.25, 5.16, 6.22], [6.93, 7.19, 8.77], [9.29, 8.27, 6.3], [5.36, 8.41, 9.92], [0.84, 1.39, 1.3], [10.95, 8.4, 3.31], [7.59, 5.04, 0.72], [10.45, 0.12, 4.28], [0.83, 6.27, 6.01], [6.79, 1.29, 1.83], [7.06, 8.47, 6.78], [5.21, 0.48, 3.28], [5.26, 3.62, 7.59], [5.57, 6.33, 3.49], [5.29, 9.95, 6.49], [8.36, 1.87, 3.36], [2.41, 6.96, 1.88], [11.06, 9.45, 5.38], [6.18, 0.54, 5.39], [5.63, 4.05, 3.63], [7.54, 9.11, 3.45]]}}, "density": {"method": "It's an input.", "g_per_cm3": 2.2}, "pressure": {"method": "The static pressure at that density, in r²SCAN+rVV10 by our DFT code.", "known_error": "It was within 1.5 GPa of VASP's in 19 films. It depends on the quench, and isn't a prediction of a deposited film's stress.", "gpa": 8.6}, "thermal_conductivity": {"method": "Calculated by the harmonic theory of Allen and Feldman, in r²SCAN+rVV10 without spin, by our plane-wave PAW DFT code. That relaxed the cell's atoms again at its volume, to 0.003 eV/Å, and found its force constants by perturbation theory, at 500 eV and the k-point (¼, ¼, ¼). They were interpolated to 4×4×4 wavevectors, with the long-ranged forces of the Born charges. A mode's diffusivity sums its couplings to the others by the heat flux, and we gave that sum's delta function a Gaussian's standard deviation of 1.4 meV, which is four spacings of the lower half of the modes. The modes have Bose–Einstein statistics, and the structure is frozen at every temperature. Anharmonicity, the long free paths of sound waves, any electrons' heat and a film's interfaces are left out.", "known_error": "It failed its check, and can read far too low. For 17 films of silicon nitride, silicon and carbon at room temperature, it gave a median 0.7 of the measured value, and 0.4 to 1.0 for eight in ten. It told them apart no better than one constant does. Hydrogenated silicon came out at a third of the measured value, and a bulk diamond-like carbon at under a tenth. Three carbon films read 0.8 to 1.5 at room temperature, and 0.4 to 0.9 at 100 K.", "cautions": ["Some of these results are doubtful; see the notes after them."], "at_300_k_w_per_m_k": 0.574, "along_x_y_and_z_at_300_k_w_per_m_k": [0.626, 0.503, 0.594], "by_temperature_w_per_m_k": {"100 K": 0.346, "150 K": 0.447, "200 K": 0.508, "250 K": 0.548, "300 K": 0.574, "400 K": 0.606, "500 K": 0.624, "600 K": 0.635}, "notes_on_the_results": {"cautions": ["In this cell, halving or doubling the Gaussian changes the value at 100 K by 11%."]}}, "dielectric_response": {"method": "Perturbation theory in r²SCAN+rVV10 by our DFT code, on a shifted 2×2×2 mesh, with the ions' part from the harmonic modes at Γ. One soft mode can dominate that part in a cell.", "known_error": "These weren't checked against measurements, and defect levels in a quenched cell's gap can inflate them. In 16 cells the electronic constant was a median 7% above that of a method in VASP, and the static one 11%.", "electronic_dielectric_constant": 14.5, "static_dielectric_constant": 17.8, "mean_born_charges_e": {"B": -0.29, "C": -0.42, "H": -0.31, "Si": 0.54}}, "notes_on_the_results": {"caution": ["Some or all of this glass's cells have partly unmixed, into domains about as wide as a cell. So the values can depend on the cell's size, and needn't be a uniform glass's."], "remarks": ["The cells together hold free molecules, which a real film might lose: 2 C2H6, 1 C3H8, 2 CH4."]}, "run_times": ["r²SCAN+rVV10 relaxation, perturbation theory with a field and Allen–Feldman sums in our DFT code (141 atoms): 734 s on 16 vCPUs (AMD EPYC)."]}